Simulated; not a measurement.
{"formula": "WMo3Te2Se6", "space_group": "P3m1", "property": "lattice thermal conductivity", "of": {"temperature_K": 600}, "method": {"name": "the phonons' Boltzmann equation with three-phonon, four-phonon and isotope scattering, and wave-like tunnelling between branches, on forces from r²SCAN+rVV10", "program": "The DFT code, phono3py 4.13 and FourPhonon 1.3, with our own scripts for the force constants", "known_error": "In our test of r²SCAN+rVV10 near 300 K on 14 crystals of layers or chains, and none of molecules, it was typically a factor of 1.4 from the measured value, and mostly too high."}, "notes": ["W and Mo are ordered here on sites with like surroundings, over which a real sample may mix them at random. The conductivity is the ordered model's. Scattering by disorder is left out, so the disordered alloy's may be several times lower, above all where it mixes unlike masses.", "The conductivity is a mean over directions, for the perfect lattice as it is at 0 K, whether or not that survives to this temperature.", "The force constants were fitted to the forces in 118 randomly displaced supercells, with Born charges found by perturbation theory with r²SCAN.", "Across weak bonds the value is the least sure: in three layered crystals, other random supercells moved it by 11 to 24%, and the ratio of the best direction to the worst by up to 37%.", "The strongest bonds set the cubic forces' share, which says little of a loosely held atom.", "The carriers' medians are weighted by the heat that each mode carries, and that of the free path needn't be the product of the other two. These medians follow whichever modes still carry the heat, so more scattering can raise them.", "The carriers' speed along a direction is only its part that way, and the figures that name no direction are of the mean.", "Branches are counted from the lowest at each wavevector.", "The phonons' mesh has 675 wavevectors, and a listed mode's share of the heat is that of all its equivalent wavevectors together. The modes nearest Γ also stand for the longer waves that the mesh misses, so their shares, and those of the lowest frequencies, depend on the mesh.", "The grains' walls are taken to scatter every phonon. The values by axis within one grain include tunnelling.", "An element's sites are numbered in the order in which the structure lists them.", "Wavevectors q are in the reciprocal axes of the conventional cell.", "The values leave out spin–orbit coupling.", "The remaining notes are on the crystal's structure and ground state.", "Without spin–orbit coupling, a narrow gap in r²SCAN+rVV10 of a compound of Sb, Te, Hg or Tl can be too wide as well as too narrow."], "caution": "Some of these results are doubtful; see the notes after them.", "structure": {"cell": {"a": 3.358, "c": 26.798}, "sites": [["W", "1a", 0, 0, 0], ["Mo", "1a", 0, 0, 0.4854], ["Mo", "1b", "1/3", "2/3", 0.243], ["Mo", "1b", "1/3", "2/3", 0.7423], ["Te", "1a", 0, 0, 0.6726], ["Te", "1a", 0, 0, 0.8119], ["Se", "1a", 0, 0, 0.1818], ["Se", "1a", 0, 0, 0.3042], ["Se", "1b", "1/3", "2/3", 0.0614], ["Se", "1b", "1/3", "2/3", 0.4243], ["Se", "1b", "1/3", "2/3", 0.5467], ["Se", "1b", "1/3", "2/3", 0.9386]], "relaxed_in": "r²SCAN+rVV10", "starting_structure": "a calculated one from the Alexandria database"}, "values": {"conductivity_W_per_m_K": 13, "conductivity_by_axis_W_per_m_K": {"a": 20, "b": 20, "c": 0.63}, "isotopically_pure_conductivity_W_per_m_K": 14, "conductivity_in_100_nm_grains_W_per_m_K": 8.0, "conductivity_by_axis_within_one_100_nm_grain_W_per_m_K": {"a": 12, "b": 12, "c": 0.28}, "frequency_below_which_heat_is_carried_in_100_nm_grains_cm-1": {"50%": 77, "90%": 127}, "percent_of_heat_by_the_lowest_three_branches_in_100_nm_grains": 24, "lattice_thermal_diffusivity_mm2_per_s": 7.2, "isochoric_heat_capacity_MJ_per_m3_K": 1.86, "heat_carriers": {"median_free_path_nm": 55, "median_speed_km_per_s": 2.6, "median_lifetime_ps": 17, "percent_of_heat_capacity_that_carries_half_the_heat": 3.3}, "heat_carriers_along_the_best_direction": {"median_speed_km_per_s": 2.3, "median_lifetime_ps": 16, "percent_of_heat_capacity_that_carries_half_the_heat": 2.1}, "heat_carriers_along_the_worst_direction": {"median_speed_km_per_s": 1.4, "median_lifetime_ps": 77, "percent_of_heat_capacity_that_carries_half_the_heat": 0.04}, "frequency_below_which_heat_is_carried_cm-1": {"50%": 65, "90%": 118}, "percent_of_heat_by_frequency_cm-1": {"0 to 20": 3, "20 to 40": 21, "40 to 60": 21, "60 to 80": 20, "80 to 100": 16, "100 to 120": 11, "120 to 140": 5, "over 140": 4}, "percent_of_heat_by_branch": {"1": 8, "2": 8, "3": 8, "4": 7, "5": 6, "6": 7, "7 to 36": 56}, "modes_that_carry_the_most_heat": [{"branch": 8, "at": "q = (1/15, 0, 0)", "equivalent_wavevectors": 6, "frequency_cm-1": 36, "speed_km_per_s": 4.2, "lifetime_ps": 65, "percent_of_heat": 2.8}, {"branch": 8, "at": "q = (0, 1/15, 1/3)", "equivalent_wavevectors": 6, "frequency_cm-1": 36, "speed_km_per_s": 3.8, "lifetime_ps": 54, "percent_of_heat": 1.6}, {"branch": 9, "at": "q = (1/15, 1/15, 1/3)", "equivalent_wavevectors": 12, "frequency_cm-1": 59, "speed_km_per_s": 3.8, "lifetime_ps": 35, "percent_of_heat": 1.6}, {"branch": 8, "at": "q = (1/15, 0, 1/3)", "equivalent_wavevectors": 6, "frequency_cm-1": 36, "speed_km_per_s": 3.6, "lifetime_ps": 55, "percent_of_heat": 1.5}, {"branch": 10, "at": "q = (1/15, 0, 1/3)", "equivalent_wavevectors": 6, "frequency_cm-1": 39, "speed_km_per_s": 4.3, "lifetime_ps": 53, "percent_of_heat": 1.3}, {"branch": 10, "at": "q = (0, 1/15, 1/3)", "equivalent_wavevectors": 6, "frequency_cm-1": 39, "speed_km_per_s": 4.3, "lifetime_ps": 51, "percent_of_heat": 1.2}, {"branch": 1, "at": "q = (1/15, 0, 0)", "equivalent_wavevectors": 6, "frequency_cm-1": 14, "speed_km_per_s": 2.0, "lifetime_ps": 86, "percent_of_heat": 1.2}, {"branch": 2, "at": "q = (1/15, 0, 0)", "equivalent_wavevectors": 6, "frequency_cm-1": 23, "speed_km_per_s": 2.9, "lifetime_ps": 58, "percent_of_heat": 1.1}], "heat_capacity_weighted_anharmonic_linewidth_percent_of_frequency": 0.73, "cubic_forces_at_classical_thermal_displacements_percent_of_harmonic": 18, "four_phonon_percent_of_heat_carrying_phonons_scattering": 4, "tunnelling_percent_of_conductivity": 0}, "ground_state": {"method": "r²SCAN+rVV10", "program": "dft", "energy_above_hull_meV_per_atom": 25, "magnetic_order": "none"}, "notes_on_the_results": {"notes": ["The conductivity would be 6% higher without four-phonon scattering, and 13% lower in the relaxation-time approximation.", "Our own correction for the longest sound waves, which phono3py's mesh samples poorly, gives 6% of the conductivity.", "By the fitted force constants, the lowest optical mode at Γ is 16 cm⁻¹, moving the atoms mostly perpendicular to c, with 36% of its kinetic energy on Se, 24% on Te (13% on Te1 and 12% on Te2), 23% on Mo and 16% on W; and the lowest mode of the waves that double the cell, at A, is 8 cm⁻¹, moving the atoms mostly perpendicular to c, with 34% of its kinetic energy on Te (17% on Te2 and 17% on Te1), 27% on Se, 22% on W and 17% on Mo (13% on Mo3). Under 40 cm⁻¹ the fit can be off by tens of cm⁻¹, and can hide a weak instability. A mode can be low because its atoms are heavy, so these shares needn't show which atom is held most loosely.", "In its harmonic spectrum, by frozen waves, a mode at Γ or on the zone's boundary is too soft, beside the calculation's noise, to be sure of its frequency or that it's real."]}, "run_times": {"this_property": ["Drawing of randomly displaced supercells: 1 s on 4 vCPUs (AMD EPYC).", "r²SCAN+rVV10 single point, 122 runs: from 10 s (36 atoms, 9 k-points) to 68 s (48 atoms, 10 k-points) on 16 vCPUs, summing to 40 min.", "r²SCAN DFPT permittivity and Born charges with their ground state (12 atoms, 225 k-points, further k-points of its own for the field's response): 66 s on 16 vCPUs (AMD EPYC).", "phono3py and FourPhonon, phonon Boltzmann transport with three-phonon scattering and randomly sampled four-phonon processes, after a fit of force constants to given forces (12 atoms, 675 three-phonon q-points): 9.0 min on 16 vCPUs (AMD EPYC).", "Together these used 13 vCPU-hours."]}}